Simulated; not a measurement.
{"formula": "WPd2Pt3", "space_group": "Cmmm", "property": "Bader charges", "method": {"name": "r²SCAN, with Bader's analysis of the density", "program": "our DFT code", "known_error": "In our tests on over 100 crystals, our DFT code's and VASP's mean charges of an element differed by 0.01 e in the median, and by about 0.3 e at most, in perchlorates, where our DFT code's match a calculation with all the electrons."}, "notes": ["Sites are numbered by element in the order of the structure's list, and are given only where an element's atoms differ by 0.05 e or more.", "A Bader charge is not an oxidation state: in a salt it's usually smaller, and in an alloy it also counts how the atoms share the space.", "Our own script averages the atoms' charges, and gives any maximum of the density on a bond between two like atoms of a non-metal or metalloid to those atoms.", "Electrons between the atoms, as in an electride, count as an atom's unless the density has a maximum there.", "The values leave out spin–orbit coupling."], "structure": {"cell": {"a": 3.936, "b": 11.665, "c": 3.945}, "sites": [["W", "2a", 0, 0, 0], ["Pd", "4i", 0, 0.3402, 0], ["Pt", "2c", 0.5, 0, 0.5], ["Pt", "4j", 0, 0.1629, 0.5]], "relaxed_in": "r²SCAN", "starting_structure": "a calculated one from the Alexandria database"}, "values": {"mean_charges_e": {"W": 1.38, "Pd": -0.07, "Pt": -0.41}, "charges_of_unlike_sites_e": {"Pt1": -0.46, "Pt2": -0.39}, "mean_basin_volumes_Å3": {"W": 12.8, "Pd": 14.2, "Pt": 16.4}}, "ground_state": {"method": "r²SCAN", "program": "our DFT code", "energy_above_hull_meV_per_atom": 26, "magnetic_order": "none"}, "run_times": {"this_property": ["Our DFT code, r²SCAN single point with Bader charges (6 atoms, 972 k-points): 31 s on 4 vCPUs (AMD EPYC)."]}}